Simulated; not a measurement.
{"step": "(CH3)3CNH2* → (CH3)3CNH* + H*", "covered_by": "O*, 12 in the cell, or 10.7 a nm²", "face": "Mo(110)", "about": "Part of a network of reactions for the thermal atomic layer deposition of Mo on itself. The slab was cut from the crystal at rev-vdW-DF2's lattice (a = 3.149 Å), and is 6.7 Å thick, with its lowest 50% of atoms held. In rev-vdW-DF2's tests of this slab with Cl, CO and an adatom, a finer k-mesh than the energies' moved an energy of adsorption by up to 0.03 eV (1.5%), a wider cell (where the site was the same) by 0.02 eV (0.8%), and more held layers by 0.02 eV (0.9%), where the percentages are of those energies' mean size. ", "method": "Plane-wave PAW DFT in our DFT code. rev-vdW-DF2 made the structures and vibrations, from starts that learned potentials proposed, and r²SCAN+rVV10, optB88-vdW and RPBE are single points on those structures. optB88-vdW is close kin to rev-vdW-DF2, so their agreement shows little. RPBE has no dispersion, so it binds large fragments too weakly, to the slab and to each other. A star marks what is adsorbed. Energies are electronic, with no zero-point energy unless they say so. PET-MAD ran with D3 dispersion. The slab is Mo64, with its lowest 32 atoms held, in a cell of 1.12 nm² by 25 Å, with a dipole correction. Its k-mesh is 2×2 shifted for structures and 3×3 for energies, which are extrapolated from a Gaussian smearing of 0.2 eV. Each energy had a search for lower electronic states. rev-vdW-DF2's also tested for a magnet, and the other methods have spin only where it found one. In a bond or a structure the slab's atoms are marked (s) and the layer's (l), and z is from the slab's highest atom under the layer alone. Atoms count as bonded within 1.22 times the sum of their covalent radii plus 0.1 Å, and hollows of different stacking aren't told apart. Wavenumbers are with the slab held still, so by the reduced mass the stretch of a bond to one of its atoms is too low, by up to about half where that atom is much the lighter. The layer is held still too, so the stretch of a heavy atom's bond to one of its light atoms can be several times too low. The layer's copies are spectators, and whatever the equation names is added to them. Every structure has that same count, which stay whole on the slab but are arranged anew, and its energy is taken against the layer alone, as its own search arranged it, which needn't be the lowest way. What is added can squeeze the spectators into the rest of a small cell, which can cost more than on a wide face at this coverage. Only a metal atom that is added, bare or in a complex, may bond to spectators, and not if one of its ligands is their like. Any other bond to one counts as another species, and so as another step. Whether such a layer would form, or last at a process's temperature, isn't tested here. Each reactant and product is at its lowest found, in a cell of its own with the whole layer.", "the_layer_alone_in_rev-vdW-DF2": {"copies_by_their_bonds": {"O to 3 Mo": 11, "O to 4 Mo": 1}}, "search": "The learned potential PET-MAD began 18 scans and 40 guesses with the bonds half made, tried tops in 64 further arrangements of the spectators, and refined the lowest. DFT tried 2 of its lowest paths, and a lower one may exist. Moves between sites, of the spectators too, are taken to be faster than the step.", "known_errors": ["Against 15 barriers of small molecules on Ru, Rh, Ir and NiAl, derived from measurements (three are those of functionals that match molecular beams, one of them RPBE), the mean absolute error was 0.41 eV (46% of the mean size) in rev-vdW-DF2, 0.50 (55%) in r²SCAN+rVV10, 0.35 (39%) in optB88-vdW and 0.16 (18%) in RPBE. On average rev-vdW-DF2 put the 7 from the gas 0.56 eV (77%) too low, the 5 splittings on the surface 0.29 eV (31%) too low and the 3 recombinations 0.28 eV (22%) too high. In rev-vdW-DF2, 29 differences between them of over 0.2 eV (0.87 on average) were 58% off, and 86% had the right sign. So rev-vdW-DF2 missed our pass mark (0.2 eV and 25%, with differences under 50% off and 85% right in sign). RPBE met it. Trends between faces are barely tested. No measured case had a halogen, a precursor or a large ligand, or was on Mo or a silicide.", "That check is of clean faces. Among spectators only two values were checked, water's binding among O on Ru and CO's barrier to burning among O on Rh (with 0.44 of a layer, against the measured 0.5), and the mean absolute error was 0.18 eV (20% of the mean size) in rev-vdW-DF2, 0.33 (37%) in r²SCAN+rVV10, 0.18 (21%) in optB88-vdW and 0.27 (30%) in RPBE. These are too few for a pass.", "A lower arrangement may exist. A fragment that is no step's reactant has seldom had such a start.", "Of 161 random states and tops on covered faces, a search twice as long from another seed found one lower by over 0.1 eV for 29 (18%), by 1.12 eV at most, and only a higher one for 25. It found one for 1 of the 2 that had none.", "In 14 random cases with no spin in the narrower cells, VASP's r²SCAN+rVV10 gave the saddles' heights over their two ends within 0.008 eV of this program's on average (1.0% of their mean size), and 0.04 eV at worst."], "outcome": "The top is a saddle that was converged on DFT's forces, with a negative curvature along its mode. DFT relaxations from its two sides gave the structures before and after it. Those could stop at 0.05 eV/Å, so either may be a shelf and no true minimum.", "top_above_the_reactants_eV": {"covered": {"r²SCAN+rVV10": 1.39, "optB88-vdW": 1.43, "RPBE": 1.62}, "clean": {"rev-vdW-DF2": 0.67, "r²SCAN+rVV10": 0.68, "optB88-vdW": 0.75, "RPBE": 0.92}}, "top_above_the_free_molecule_eV": {"covered": {"r²SCAN+rVV10": -0.16, "optB88-vdW": -0.13, "RPBE": 1.39, "signs": "differ, but only by RPBE's"}, "clean": {"rev-vdW-DF2": -0.67, "r²SCAN+rVV10": -0.81, "optB88-vdW": -0.65, "RPBE": 0.56}}, "rise_of_the_top_from_the_clean_face_eV": {"r²SCAN+rVV10": 0.65, "optB88-vdW": 0.52, "RPBE": 0.83, "signs": "agree"}, "rates": {"about": "By transition-state theory, at kT/h over the highest in free energy of the top and the two sides, with no tunnelling, diffusion or count of equivalent paths. Where two fragments meet, a constant is per site, and is to be multiplied by both coverages. The adsorbate's atoms vibrate harmonically on a rigid slab, with imaginary modes and those under 50 cm⁻¹ raised to that, which understates the entropy of what is loosely bound. They leave out the layer's own vibrations and the entropy of its arrangements. The products apart have no energy here, so no rise to them is counted.", "°C": [200, 300, 400], "forward": {"rev-vdW-DF2_zero_point_change_to_the_top_eV": -0.2, "rev-vdW-DF2_prefactor_over_the_top_at_300_°C_per_s": "5.1e+12", "log10_rate_constant_per_s": {"rev-vdW-DF2": [0.3, 2.5, 4.1], "r²SCAN+rVV10": [0.0, 2.2, 3.9], "optB88-vdW": [-0.5, 1.8, 3.5], "RPBE": [-2.5, 0.2, 2.1], "range": [2.8, 2.3, 2.0], "range_without_RPBE": [0.8, 0.7, 0.6]}}, "from_the_gas": {"about": "Of an ideal gas that is trapped at every collision, and then either leaves or takes this step, on 15 sites a nm². It assumes a free way to where the path begins, which may be a ready hole in the layer, so the real chance may be orders of magnitude lower.", "collisions_per_site_and_s_at_10_Pa": [9400.0, 8600.0, 7900.0], "log10_chance_per_collision_if_the_way_in_is_free": {"rev-vdW-DF2": [-2.9, -3.2, -3.3], "r²SCAN+rVV10": [-2.2, -2.5, -2.7], "optB88-vdW": [-2.5, -2.8, -2.9], "RPBE": [-18.6, -16.1, -14.3], "range": [16.4, 13.6, 11.6], "range_without_RPBE": [0.7, 0.7, 0.6]}}}, "in_rev-vdW-DF2": {"apart": {"(CH3)3CNH2*": "N to 1 Mo", "H*": "H to 2 Mo"}, "along_the_path": {"before": {"eV_against_the_top_on_the_structures_mesh": -0.93, "parting_N14–H16_Å": 1.03, "bonded": "N to 1 Mo"}, "top": {"eV_against_the_top_on_the_structures_mesh": 0.0, "parting_N14–H16_Å": 1.51, "bonded": "N to 2 Mo; H to 1 Mo"}, "after": {"eV_against_the_top_on_the_structures_mesh": -1.26, "parting_N14–H16_Å": 2.84, "bonded": "N to 2 Mo; H to 3 Mo"}}, "at_the_top": {"bonds_to_the_slab_Å": {"N14–Mo(s)": [2.23, 2.37], "H16–Mo(s)": [1.8]}, "own_bonds_Å": {"C1–C5": 1.52, "C5–C6": 1.53, "C5–C10": 1.54, "C5–N14": 1.52}, "bader_charge_e": -0.19, "bader_charges_e": {"C1": 0.01, "C5": 0.29, "C6": 0.01, "C10": 0.01, "N14": -1.01}, "work_function_eV": {"the_layer_alone": 5.94, "with_it": 4.93}, "wavenumbers_cm-1": "1189i 51 66 74 168 180 213 236 288 293 357 357 449 464 524 577 734 827 900 917 935 976 1012 1022 1151 1195 1205 1342 1352 1371 1392 1422 1426 1430 1449 1456 1464 1639 2934 2940 2950 3001 3009 3010 3020 3025 3028 3217", "to_the_nearest_spectators_Å": ["H15–O(l) 2.25", "H2–O(l) 2.54", "H3–O(l) 2.56"], "structure_Å": "C1 0.00 0.00 3.08; H2 -0.57 0.81 2.61; H3 -0.21 -0.95 2.57; H4 -0.38 -0.11 4.11; C5 1.49 0.31 3.13; C6 1.73 1.62 3.89; H7 2.80 1.88 3.90; H8 1.17 2.45 3.44; H9 1.40 1.52 4.94; C10 2.27 -0.84 3.77; H11 3.35 -0.64 3.77; H12 2.08 -1.79 3.24; H13 1.95 -0.97 4.81; N14 2.08 0.48 1.74; H15 3.08 0.65 1.94; H16 2.01 1.95 1.39; Mo(s) 2.15 -0.84 -0.06; Mo(s) 1.12 1.57 -0.13; O(l) 5.16 0.61 1.08; O(l) -0.63 2.70 0.91; O(l) 1.12 -2.36 0.89"}}, "doubts": ["The barrier to getting through the layer from the gas has no estimate here, and may be what limits this step."], "run_times": ["a search for a fragment's layers with the learned potential PET-MAD (89 atoms): 1,288 s on 16 vCPUs (AMD EPYC).", "anneals by molecular dynamics, and relaxations with a learned potential, and not DFT (76 atoms): 125 s on one shared H100.", "relaxations with a learned potential, and not DFT (76 atoms): 2 s on one shared H100.", "rev-vdW-DF2 relaxation of a slab in our DFT code, 5 runs (76 atoms): 40 to 153 s each on 16 vCPUs (AMD EPYC, Intel Xeon).", "rev-vdW-DF2 single point on a slab in our DFT code, with a search for lower electronic states, 4 runs (76 to 92 atoms): 20 to 509 s each on 16 vCPUs (AMD EPYC, Intel Xeon).", "a search for a fragment's poses with the learned potential PET-MAD (80 atoms): 191 s on 16 vCPUs (AMD EPYC).", "a search for a step's saddles with the learned potential PET-MAD, 2 runs (80 to 92 atoms): 655 to 1,287 s each on 16 vCPUs (AMD EPYC, Intel Xeon).", "a search for a fragment's poses among spectators with the learned potential PET-MAD (92 atoms): 357 s on 16 vCPUs (AMD EPYC).", "rev-vdW-DF2 search for a saddle and its ends in our DFT code, with the learned potential PET-MAD choosing the steps (92 atoms): 1,021 s on 16 vCPUs (Intel Xeon).", "r²SCAN+rVV10 single point on a slab in our DFT code, with a search for lower electronic states, 2 runs (76 to 92 atoms): 150 to 859 s each on 16 vCPUs (AMD EPYC, Intel Xeon).", "optB88-vdW single point on a slab in our DFT code, with a search for lower electronic states, 2 runs (76 to 92 atoms): 68 to 216 s each on 16 vCPUs (AMD EPYC, Intel Xeon).", "RPBE single point on a slab in our DFT code, with a search for lower electronic states, 2 runs (76 to 92 atoms): 35 to 85 s each on 16 vCPUs (AMD EPYC).", "rev-vdW-DF2 force constants of an adsorbate by finite differences in our DFT code, 3 runs (92 atoms): 664 to 956 s each on 16 vCPUs (AMD EPYC, Intel Xeon)."]}